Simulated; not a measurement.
{"formula": "Pb2(HF2)(PF6)F2", "space_group": "P-1", "property": "surface energy and band edges", "of": {"face": "(1 1 1)", "termination": "3 F, with PbF at 0.50 Å beneath it as cut"}, "method": {"name": "r²SCAN+rVV10 on a slab, with HSE06 for the band edges that are marked so", "program": "dft", "known_error": "In our tests on ten faces, ionisation energies were on average 0.4 eV off in HSE06 and 0.8 in r²SCAN, and up to 1.1 and 1.7 too low (MgO), and seven faces' affinities 0.3 and 0.4 eV off on average, and up to 0.9 and 1.2; the surface energy is untested."}, "notes": ["Layers, chains or molecules can stay where the learned potential left them, with forces under the limit, so the outer atoms' moves are unsure.", "The cut breaks 7.6 Pb–F (2.44 to 2.56 Å) bonds per nm², besides 7.6 Pb–F (2.86 to 2.97 Å) contacts, for the two new faces together.", "The slab is bare and stoichiometric. A learned potential (PET-OMat) chose its cut and starting positions, from which r²SCAN+rVV10 relaxed it, with its middle held. A reconstruction may have been missed.", "The remaining notes are on the crystal's structure and ground state.", "Without spin–orbit coupling, the gap in r²SCAN+rVV10 of a halide of Tl or Pb is typically about 10% too narrow.", "With spin–orbit coupling a gap in r²SCAN+rVV10 is usually too narrow, so it needn't be nearer the real one than the gap without."], "caution": "Some of these results are doubtful; see the notes after them.", "values": {"surface_energy_J_per_m2": 0.34, "ionisation_energy_eV": 8.48, "electron_affinity_eV": 2.43, "ionisation_energy_hse06_eV": 9.05, "electron_affinity_hse06_eV": 2.08, "gap_at_face_eV": 6.05, "tensile_surface_stress_averaged_over_directions_N_per_m": 0.2, "outer_atoms_move_out_from_slab_middle_A": {"F": {"least": -0.14, "greatest": 0.15}}}, "structure": {"cell": {"a": 4.527, "b": 4.704, "c": 8.717, "alpha": 86.41, "beta": 76.56, "gamma": 81.91}, "sites": [["Pb", "2i", 0.3289, 0.5304, 0.3093], ["P", "1a", 0, 0, 0], ["H", "1f", 0.5, 0, 0.5], ["F", "2i", 0.073, 0.1007, 0.1599], ["F", "2i", 0.1565, 0.2634, 0.9011], ["F", "2i", 0.2126, 0.5209, 0.5842], ["F", "2i", 0.3253, 0.797, 0.963], ["F", "2i", 0.392, 0.0253, 0.3936]], "relaxed_in": "r²SCAN+rVV10", "starting_structure": "a calculated one from the Materials Project", "slab": {"atoms": 84, "thickness_A": 20.5, "surface_cell": {"a": 6.05, "b": 8.84, "gamma": 78.3}}}, "ground_state": {"method": "r²SCAN+rVV10", "program": "dft", "energy_above_hull_meV_per_atom": 0, "magnetic_order": "none"}, "notes_on_the_results": {"notes": ["The gap is wider than any in our tests, so the band edges may be off by more than in those.", "The values leave out spin–orbit coupling, which takes the crystal's gap from 6.05 to 5.39 eV, and can move both band edges."]}, "run_times": {"this_property": ["The learned potential PET-OMat, first guess at the structure, which DFT may not use (14 atoms): 14 s on 4 vCPUs (AMD EPYC).", "The learned potential PET-OMat, screening and relaxations of candidate slabs, 3 runs (at most 128 atoms): from 1.7 min (1 face) to 13 min (13 faces) on 16 vCPUs, summing to 17 min.", "r²SCAN+rVV10 relaxation in a fixed cell, 6 runs (cell with vacuum): from 37 s (42 atoms, 8 k-points, 9 steps) to 51 s (70 atoms, 8 k-points, 8 steps) on 16 vCPUs (AMD EPYC), summing to 4.3 min.", "r²SCAN+rVV10 single point, 11 runs: from 6 s (14 atoms, 90 k-points) to 41 s (84 atoms, 12 k-points, cell with vacuum) on 16 vCPUs (AMD EPYC), summing to 3.2 min.", "r²SCAN+rVV10 single point (14 atoms, 70 k-points): 11 s on 4 vCPUs (AMD EPYC).", "r²SCAN+rVV10 single point with band energies, 3 runs (cell with vacuum): from 36 s (70 atoms, 15 k-points, bands at 29 k-points) to 55 s (84 atoms, 12 k-points, bands at 20 k-points) on 16 vCPUs (AMD EPYC), summing to 2.3 min.", "r²SCAN+rVV10 single point with band energies, 2 runs (14 atoms, bands at 1 k-point): 11 s (32 k-points) and 12 s (50 k-points) on 4 vCPUs (AMD EPYC).", "HSE06 single point with band energies (14 atoms, 32 k-points, bands at 4 k-points): 11 s on 16 vCPUs (AMD EPYC).", "HSE06 single point, 3 runs (cell with vacuum): from 44 s (42 atoms, 6 k-points) to 54 s (56 atoms, 4 k-points) on 16 vCPUs (AMD EPYC), summing to 2.5 min.", "Together these used 7.9 vCPU-hours.", "These runs were for 3 cuts of its faces together."]}}